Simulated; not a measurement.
{"formula": "Rb2BaTlAs2", "space_group": "Pmc2_1", "property": "relaxed structure and formation energy", "method": {"name": "r²SCAN+rVV10", "program": "dft"}, "notes": ["A learned potential took the relaxation's first steps, and DFT finished it. No distortion of lower symmetry was looked for, except any that an order of spins or orbitals brings, so the crystal may be unstable against one.", "The values with spin–orbit coupling rest on a further run, with no atom moved. All the others leave it out.", "The hull is built from a list of measured and predicted phases of these elements, in the same method. Most of those were relaxed by a learned potential and then loosely by DFT, which in a few left the potential's cell as it was.", "Without spin–orbit coupling, which lowers free atoms of Tl, Pb, Bi and Po, the cohesive energy is too high.", "The states at the Fermi level are averaged over about 0.1 eV.", "A label such as Rb1 counts that element's sites, in the structure's order.", "The formation energy is relative to bcc Rb, bcc Ba, hcp Tl and grey As.", "Our list of phases has no other structure of this formula, so none was compared."], "structure": {"cell": {"a": 4.812, "b": 9.661, "c": 8.795}, "sites": [["Rb", "2a", 0, 0.1742, 0], ["Rb", "2b", 0.5, 0.0804, 0.3235], ["Ba", "2a", 0, 0.4502, 0.3836], ["Tl", "2b", 0.5, 0.3161, 0.7112], ["As", "2a", 0, 0.1735, 0.6072], ["As", "2b", 0.5, 0.4096, 0.101]], "relaxed_in": "r²SCAN+rVV10", "before_relaxation": {"source": "a calculated one from the Alexandria database", "space_group": "Pmc2_1", "cell": {"a": 4.92, "b": 9.906, "c": 8.889}, "sites": [["Rb", "2a", 0, 0.1743, 0], ["Rb", "2b", 0.5, 0.0863, 0.3288], ["Ba", "2a", 0, 0.4489, 0.3836], ["Tl", "2b", 0.5, 0.3181, 0.7088], ["As", "2a", 0, 0.1767, 0.6082], ["As", "2b", 0.5, 0.409, 0.0951]]}}, "values": {"formation_energy_eV_per_atom": -0.705, "energy_above_hull_meV_per_atom": 8, "cohesive_energy_eV_per_atom": 2.76, "band_gap_eV": 0.0, "states_at_fermi_level_per_eV_per_atom": 0.27, "unenhanced_sommerfeld_coefficient_mJ_per_K2_per_mol_of_atoms": 0.63, "density_g_per_cm3": 5.38, "volume_Å3_per_atom": 34.07, "magnetic_order": "none", "formation_energy_with_spin_orbit_eV_per_atom": -0.707, "band_gap_with_spin_orbit_eV": 0.0, "states_at_fermi_level_with_spin_orbit_per_eV_per_atom": 0.27, "dimensions_of_bonding": 3, "is_polar": true, "nearest_neighbours_Å": {"Tl–As": 2.82, "Ba–As": 3.32, "Rb–As": 3.43}, "neighbours": {"Rb1": "4 As (2 at 3.43, 1 at 3.46 and 1 at 3.49 Å) [RbAs₄, with angles of 89, 105, 106 and 125°]", "Rb2": "5 As (2 at 3.58, 1 at 3.73 and 2 at 3.93 Å) and 4 Rb (2 at 3.77 and 2 at 3.83 Å)", "Ba": "5 As (1 at 3.32, 2 at 3.36 and 2 at 3.48 Å) and 2 Tl at 3.63 Å", "Tl": "3 As (1 at 2.82 and 2 at 2.92 Å) and 2 Ba at 3.63 Å [TlAs₃, with angles of 110 and 111°]", "As1": "2 Tl at 2.92 Å (111° apart), 1 Ba at 3.32 Å and 6 Rb at 3.46 to 3.93 Å", "As2": "1 Tl at 2.82 Å, 4 Ba (2 at 3.36 and 2 at 3.48 Å) and 3 Rb (2 at 3.43 and 1 at 3.73 Å)"}, "shortest_distances_of_other_pairs_Å": {"Rb–Tl": 3.76, "Rb–Ba": 3.77}, "lowest_mixture_of_other_formulas": [{"formula": "Rb2TlAs", "space_group": "P2_1/m", "share_of_atoms": 0.667, "formation_energy_eV_per_atom": -0.417, "structure_is_from": "Alexandria"}, {"formula": "BaAs", "space_group": "P-62m", "share_of_atoms": 0.333, "formation_energy_eV_per_atom": -1.303, "structure_is_by_analogy": true}], "energy_above_that_mixture_meV_per_atom": 8}, "notes_on_the_results": {"notes": ["Through its 5 As, Ba shares edges with 4 Ba and 2 Tl, and corners with 4 Ba (Ba–As–Ba 149°) and 2 Tl. Through its 3 As, Tl shares edges with 2 Ba, and corners with 2 Ba and 2 Tl (Tl–As–Tl 111°). That count leaves out Rb.", "No moments survive from a start with parallel spins.", "It has no gap, as the valence and conduction bands overlap, by at least 0.62 eV.", "With spin–orbit coupling it has no gap, as the valence and conduction bands overlap by at least 0.58 eV. Without it there is none, as they overlap by at least 0.62 eV. The two overlaps come from different k-points, so a change in them needn't all be the coupling's."], "on_the_method": {"known_error": "On compounds with a large volume per atom in our tests, it missed measured formation enthalpies by 0.06 eV per atom and volumes by 1.7% on average. Its competing phases and elements may have used any of our builds. Put on one zero, their energies agreed within 0.13 meV per atom in nine of ten, but about one magnetic run in fifty ended in another state."}}, "run_times": {"relaxation_and_ground_state": ["The learned potential PET-MAD, first guess at the structure, which DFT may not use (12 atoms): 12 s on 4 vCPUs (AMD EPYC).", "r²SCAN+rVV10 single point, 2 runs (12 atoms): 24 s (90 k-points, light settings) and 40 s (24 k-points, spin-polarised) on 4 vCPUs (Intel Xeon).", "r²SCAN+rVV10 single point, 2 runs (12 atoms): 19 s (224 k-points) and 25 s (90 k-points, spin-polarised, light settings) on 16 vCPUs (Intel Xeon).", "r²SCAN+rVV10 relaxation (12 atoms, 108 k-points, 6 steps): 31 s on 16 vCPUs (Intel Xeon).", "r²SCAN+rVV10 single point with band energies, 3 runs (12 atoms, 108 k-points): from 6 s (bands at 18 k-points) to 44 s (bands at 129 k-points) on 16 vCPUs, summing to 56 s.", "r²SCAN+rVV10 single point with density of states (12 atoms, 54 k-points, 432-point k-mesh for the density of states): 21 s on 16 vCPUs (Intel Xeon).", "r²SCAN+rVV10+SOC single point with density of states (12 atoms, 54 k-points, 432-point k-mesh for the density of states): 83 s on 16 vCPUs (Intel Xeon).", "r²SCAN+rVV10+SOC single point with band energies (12 atoms, 54 k-points, bands at 14 k-points): 52 s on 16 vCPUs (Intel Xeon).", "Together these used 82 vCPU-minutes."]}}